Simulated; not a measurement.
{"formula": "Sm6RuO12", "space_group": "R-3", "property": "magnetic ground state among collinear orders", "method": {"name": "r²SCAN", "program": "our DFT code", "known_error": "On insulators without a U in our tests, it told rightly whether a magnet has a net moment or is an antiferromagnet in 124 of 135, missed measured ordered moments by 0.4 μB on average, and gave an order to 9 of 22 that really have none. Its competing phases and elements may have used any of our builds. Put on one zero, their energies agreed within 0.13 meV per atom in nine of ten, but about one magnetic run in fifty ended in another state."}, "notes": ["The moments are spins alone, and a site's is that within a sphere whose radius is about 0.4 of its atom's shortest bond. That holds only a third to three quarters of a 4d or 5d ion's spin.", "A label such as O2 counts that element's sites, in the structure's order.", "Sm is calculated as trivalent, with its 4f electrons held in the core, so their moment and levels are left out. Its PAW file is pslibrary's, regenerated with an added f projector that was set by agreement with VASP.", "Sm's empty 4f level may really lie below the conduction band, and narrow the gap."], "caution": "Some of these results are doubtful; see the notes after them.", "values": {"magnetic_order_without_4f_moments": "ferromagnetic", "kind_of_order_is_decided_in_this_method": true, "net_moment_without_4f_moments_μB_per_formula_unit": 2.0, "magnetisation_without_4f_moments_T": 0.085, "site_moments_without_4f_moments_μB": {"Ru": 1.1, "O2": [0.11, 0.05]}, "list_of_orders_from_another_structure_or_filling": [{"order": "parallel spins", "energy_meV_per_magnetic_atom": 0}, {"order": "spins opposed in none of the Ru–Ru pairs at 6.56 Å and all at 6.62 Å", "energy_meV_per_magnetic_atom": 1.2}, {"order": "spins opposed in half of the Ru–Ru pairs at 6.56 Å and none at 6.62 Å", "energy_meV_per_magnetic_atom": 2.1}, {"order": "spins opposed in all of the Ru–Ru pairs at 6.56 Å and all at 6.62 Å", "energy_meV_per_magnetic_atom": 3.9}]}, "structure": {"cell": {"a": 9.967, "c": 9.566}, "sites": [["Sm", "18f", 0.0462, 0.2573, 0.6451], ["Ru", "3a", 0, 0, 0], ["O", "18f", 0.0364, 0.2255, 0.4028], ["O", "18f", 0.0418, 0.182, 0.8913]], "relaxed_in": "r²SCAN", "starting_structure": "a calculated one from the Alexandria database"}, "ground_state": {"method": "r²SCAN", "program": "our DFT code", "energy_above_hull_meV_per_atom": 31}, "notes_on_the_results": {"notes": ["By their coarse meshes of k-points, the list's energies can be several meV off.", "The runs in the list of orders had another structure, spin state or filling of the orbitals than the ground state, so their energies don't measure the coupling of its spins.", "This is the lowest state found from 13 collinear starts. The list's distances and energies, per Ru, are from rougher runs with fewer k-points, on one structure close to the final one. With the two compared states relaxed and with the full k-points, the best other state lies 1.2 meV per Ru higher.", "Parallel spins gain 28 meV per Ru on leaving the crystal's symmetry, under which the electrons share a degenerate level's orbitals equally. That comes from filling some of those orbitals rather than others, together with the distortion, and mostly from the filling if the atoms hardly move.", "A distortion to a lower symmetry strains the crystal by up to 0.7% and shifts atoms by up to 0.04 Å, which is averaged out in the structure that is given. Before that averaging, Ru has 6 O (2 at 1.92, 2 at 1.93 and 2 at 1.99 Å).", "Without a U, the gap in r²SCAN of a compound with moments on an open d shell can be several times too narrow.", "The ground state leaves out spin–orbit coupling, which is strong on Ru, and can change or remove the moments, and with them the order and any gap."]}}